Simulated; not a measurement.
{"property": "segregation of a dopant, solute or vacancy to a planar fault", "host": "Ru", "host_structure": "hcp", "fault": "I1 stacking fault on (0 0 0 1)", "guest": "Ca on a site of Ru", "series": ["Guests on sites of Ru at the I1 stacking fault on (0 0 0 1) in hcp Ru"], "definition": "A segregation energy is that of the cell with the guest at a site, less that with it at the reference, 10.7 Å from the fault's middle. A negative one means that the fault binds the guest.", "method": "r²SCAN, with plane waves and PAW, in a fixed periodic cell of 132 sites, in which the faults lie 23 Å apart and the guest 9.4 Å from its images. The learned potential PET-MAD, which knows no charge, relaxed 15 starts, with the guest or its neighbours pushed off each site. r²SCAN relaxed every atom, from each ideal site, keeping each start's symmetry. The plane waves faded out smoothly about a cutoff of 450 eV, with Gaussian smearing of 0.2 eV, and energies are taken to zero width. It was relaxed on 4×4×1 k-points, and its energy is on 7×7×2. The DFT code's search for lower electronic states ran on each final structure, on the coarser mesh, and included magnetic ones. PBEsol and RPBE repeated the main sites as single points on r²SCAN's structures, at 360 and 360 eV. The structures were scaled by 0.996 for PBEsol and 1.011 for RPBE, which brings the pure host to that functional's own volume. There is no spin–orbit coupling, and no vibration or temperature. Neighbours are listed out to 3.22 Å, or to 1.22 times the nearest one's distance if that is more.", "known_errors": "No segregation energy has been checked directly. The changes that they imply in an intrinsic fault's energy missed their check against four measured alloys of Cu and Ag, with 5 to 10% of solute: all fell, as measured, but the median error was 75% (8 mJ/m²), and the three of Cu fell too far. Wider or longer cells, or denser k-meshes, moved the energies of ten substitutional solutes in nonmagnetic elemental metals by 0.005 eV (5%) on average, and at most by 0.02. Larger cells weren't tried in compounds. A search with three times the starts and no symmetry changed one of 13 cases drawn at random, none of them an interstitial, by over 0.01 eV. That was Ni in TiN, by 0.06, which can leave its site in several directions. A metal's expansion is an estimate, corrected by the finer mesh's stress and a guessed stiffness, and can differ by 0.05 Å from its relaxed structure's.", "doubts": ["Some of these results are doubtful; see the notes after them."], "segregation_energy_on_the_site_nearest_the_fault's_middle_eV": {"r2SCAN": -0.635, "PBEsol": -0.592, "RPBE": -0.602}, "agreement": "The methods agree on the sign. They span 0.043, or 7% of their mean size.", "sites": [{"height_ang": 0.0, "segregation_energy_eV": {"r2SCAN": -0.635, "PBEsol": -0.592, "RPBE": -0.602}, "r2SCAN": {"without_the_guest": {"stacking": "cubic", "neighbours_ang": "6 Ru at 2.673, 6 Ru at 2.704", "bader_charge_e": -0.01}, "neighbours_ang": "6 Ru at 2.767, 4 Ru at 2.823, 2 Ru at 2.829", "move_off_the_site_ang": 0.0, "bader_charge_e": 1.16, "segregation_on_the_coarser_mesh_eV": -0.676}}, {"height_ang": -2.17, "segregation_energy_eV": {"r2SCAN": -0.433, "PBEsol": -0.397, "RPBE": -0.4}, "r2SCAN": {"without_the_guest": {"stacking": "hexagonal", "neighbours_ang": "3 Ru at 2.622, 3 Ru at 2.673, 6 Ru at 2.704", "bader_charge_e": 0.0}, "neighbours_ang": "3 Ru at 2.749, 4 Ru at 2.779, 2 Ru at 2.783, 3 Ru at 2.793", "move_off_the_site_ang": 0.11, "bader_charge_e": 1.15, "segregation_on_the_coarser_mesh_eV": -0.475}}, {"height_ang": -4.28, "segregation_energy_eV": {"r2SCAN": 0.111}, "r2SCAN": {"without_the_guest": {"stacking": "hexagonal", "neighbours_ang": "3 Ru at 2.622, 3 Ru at 2.643, 6 Ru at 2.704", "bader_charge_e": 0.01}, "neighbours_ang": "3 Ru at 2.730, 3 Ru at 2.742, 6 Ru at 2.772", "move_off_the_site_ang": 0.01, "bader_charge_e": 1.13, "segregation_on_the_coarser_mesh_eV": 0.077}}, {"height_ang": -8.55, "segregation_energy_eV": {"r2SCAN": -0.082}, "r2SCAN": {"without_the_guest": {"stacking": "hexagonal", "neighbours_ang": "3 Ru at 2.641, 3 Ru at 2.649, 6 Ru at 2.704", "bader_charge_e": 0.0}, "neighbours_ang": "4 Ru at 2.746, 2 Ru at 2.750, 6 Ru at 2.777", "move_off_the_site_ang": 0.01, "bader_charge_e": 1.14, "segregation_on_the_coarser_mesh_eV": -0.112}}, {"height_ang": -10.68, "role": "the reference", "stands_at_eV": 0.0, "r2SCAN": {"without_the_guest": {"stacking": "hexagonal", "neighbours_ang": "6 Ru at 2.640, 6 Ru at 2.704", "bader_charge_e": 0.0}, "neighbours_ang": "3 Ru at 2.740, 3 Ru at 2.748, 6 Ru at 2.775", "move_off_the_site_ang": 0.01, "bader_charge_e": 1.14}}], "change_in_the_fault's_energy_for_each_percent_of_those_sites_mJ_per_m2": {"about": "It's an estimate for dilute guests spread at random, with no segregation. One part sums the energies on the 5 atomic planes of Ru nearest the fault, and is uncertain by about 10.4, from the reference alone. The other is from the fault's own stress, as each per cent changes the lattice by +0.196%, taken as alike along all axes.", "r2SCAN": -29.6, "its_parts": {"from_the_sites": -32.4, "from_the_lattice": 2.8}}, "relaxation_volume_at_the_reference_from_the_cell's_pressure_r2SCAN_ang3": 8.0, "clean_fault_r2SCAN": {"energy_mJ_per_m2": 353, "expansion_along_the_normal_ang": 0.04, "volume_for_each_site_ang3": 13.52}, "perfect_crystal_r2SCAN": {"space_group": "P6_3/mmc (194)", "unstrained_cell_to_which_the_indices_refer": {"a_ang": 2.704, "b_ang": 2.704, "c_ang": 4.263, "alpha": 90.0, "beta": 90.0, "gamma": 120.0}, "bulk_modulus_at_fixed_shape_and_sites_GPa": 338}, "structures_r2SCAN": {"about": "The atoms are those nearest the guest, in Å from it, with z along the fault's normal.", "cell_ang": [[8.113, -4.684, 0.0], [0.0, 9.368, 0.0], [-1.352, 0.781, 23.483]], "at_a_height_of_0.0_ang": ["Ca 0.000 0.000 0.000", "Ru 0.004 1.602 -2.255", "Ru 1.385 0.805 2.255", "Ru -1.385 -0.805 -2.255", "Ru -0.004 -1.602 2.255", "Ru -1.391 0.803 2.256", "Ru 1.391 -0.803 -2.256", "Ru 2.823 0.002 0.003", "Ru 1.410 -2.446 0.003", "Ru -2.823 -0.002 -0.003", "Ru -1.410 2.446 -0.003", "Ru 1.415 2.450 0.000", "Ru -1.415 -2.450 0.000", "Ru 2.679 -1.547 2.160", "Ru -2.679 1.547 -2.160", "Ru -0.002 3.099 2.160", "Ru 2.685 1.548 -2.160", "Ru -2.685 -1.548 2.160", "Ru 0.002 -3.099 -2.160", "Ru 0.006 -0.004 -4.290", "Ru -0.006 0.004 4.290", "Ru 1.346 -3.900 2.187", "Ru -1.346 3.900 -2.187", "Ru 1.354 3.901 -2.187", "Ru 2.701 3.123 2.187", "Ru -2.701 -3.123 -2.187", "Ru -1.354 -3.901 2.187", "Ru 2.708 -3.122 -2.185", "Ru 4.058 -0.784 -2.185", "Ru -4.058 0.784 2.185"], "at_the_reference": ["Ca 0.000 0.000 0.000", "Ru -1.388 0.802 2.219", "Ru 1.397 0.803 2.217", "Ru 0.002 -1.611 2.217", "Ru 1.384 0.808 -2.230", "Ru -0.008 -1.603 -2.230", "Ru -1.393 0.804 -2.229", "Ru 2.773 0.002 -0.008", "Ru 1.385 -2.403 -0.008", "Ru 1.387 2.405 -0.008", "Ru -1.389 -2.403 -0.008", "Ru -2.776 0.001 -0.010", "Ru -1.389 2.403 -0.010", "Ru -2.684 -1.555 2.116", "Ru 0.004 3.102 2.116", "Ru 2.683 -1.549 -2.132", "Ru 2.693 -1.555 2.116", "Ru -2.692 -1.550 -2.132", "Ru -0.003 3.106 -2.132", "Ru 0.004 -0.002 4.259", "Ru -0.010 0.006 -4.266", "Ru -4.055 0.785 2.140", "Ru -2.707 3.119 2.140", "Ru 4.055 0.789 -2.156", "Ru 1.344 -3.906 -2.156", "Ru 1.353 -3.912 2.140", "Ru -2.717 3.127 -2.156", "Ru 4.054 2.342 -0.008", "Ru -0.001 -4.682 -0.008", "Ru 4.056 -2.341 -0.008"]}, "notes_on_the_results": {"doubts": ["The two farthest sites differ by 0.082 eV, or 13% of the largest energy near the fault, so the reference is that uncertain."]}, "run_times": ["r²SCAN relaxation of the perfect crystal, in the DFT code (2 atoms): 19 s on 8 vCPUs (AMD EPYC).", "r²SCAN relaxation of a fault, with single points of it and of the perfect crystal, in the DFT code (11 atoms): 214 s on 16 vCPUs (AMD EPYC).", "a search of a guest's sites and forms on the learned potential PET-MAD (132 atoms): 45 s on 16 vCPUs (AMD EPYC).", "r²SCAN runs of the wide cell without a guest, in the DFT code, 2 runs (132 atoms): 175 to 324 s each on 16 vCPUs (AMD EPYC).", "r²SCAN relaxation and single point of a guest at one site, in the DFT code, 5 runs (132 atoms): 2,005 to 2,677 s each on 16 vCPUs (AMD EPYC).", "PBEsol search for the perfect crystal's volume, in the DFT code (2 atoms): 7 s on 8 vCPUs (AMD EPYC).", "PBEsol single points on r²SCAN's structures, in the DFT code, 3 runs (132 atoms): 386 to 728 s each on 16 vCPUs (AMD EPYC).", "RPBE search for the perfect crystal's volume, in the DFT code (2 atoms): 9 s on 8 vCPUs (AMD EPYC).", "RPBE single points on r²SCAN's structures, in the DFT code, 3 runs (132 atoms): 671 to 970 s each on 16 vCPUs (AMD EPYC)."]}